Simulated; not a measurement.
{"formula": "La3BO3N2", "space_group": "Pnma", "property": "point defect", "of": {"defect": "O vacancy", "site": ["O", "4c", 0.4032, 0.25, 0.4211]}, "method": {"name": "DD-RSH-CAM supercell at one k-point, with the atoms held where r²SCAN left them after a search in PBEsol, and corrected for its size", "program": "VASP 6.6.1, with our DFT code for the band gap and the permittivities, and pydefect 0.10.1 for the correction", "known_error": "Seven anion vacancies' levels were 0.2 eV from measured ones on average."}, "notes": ["The remaining notes are on the crystal's structure and ground state.", "The gap in r²SCAN is typically 20 to 30% too narrow, by our tests."], "caution": "Some of these results are doubtful; see the notes after them.", "structure": {"cell": {"a": 12.721, "b": 3.706, "c": 11.029}, "sites": [["La", "4c", 0.1146, 0.25, 0.1101], ["La", "4c", 0.1275, 0.25, 0.7253], ["La", "4c", 0.3844, 0.25, 0.9172], ["B", "4c", 0.2902, 0.25, 0.4181], ["O", "4c", 0.4032, 0.25, 0.4211], ["O", "4c", 0.4464, 0.25, 0.7102], ["O", "4c", 0.4668, 0.25, 0.1102], ["N", "4c", 0.2329, 0.25, 0.5319], ["N", "4c", 0.2384, 0.25, 0.3002]], "relaxed_in": "r²SCAN", "starting_structure": "a calculated one from the Materials Project"}, "values": {"host_band_gap_eV": 2.69, "stable_charges": [2, 1, 0], "further_charges_may_be_stable": true, "transition_levels": [{"charges": "+2/+1", "above_valence_band_eV": 2.55, "below_conduction_band_eV": 0.14}, {"charges": "+1/0", "above_valence_band_eV": 2.57, "below_conduction_band_eV": 0.12}]}, "ground_state": {"method": "r²SCAN", "program": "our DFT code", "energy_above_hull_meV_per_atom": 7, "magnetic_order": "none"}, "notes_on_the_results": {"notes": ["Charges from +2 to 0 were calculated, in a supercell of 108 atoms whose images lie 11.0 Å apart. There, at one mean-value k-point, away from Γ, VASP relaxed seven defect structures with PBEsol, and then, with r²SCAN, the best at each charge that the defect held. A relaxation stops, often at its first step in the second functional, once it is predicted to gain under 4 meV more in the first or 8 meV in the second, and that gain is counted. One that runs out of steps may have up to 50 meV left. The size correction (after Kumagai and Oba) uses a static permittivity of 23 to 28 by axis. Of three sites it is on the one that is lowest at a charge of +2, by 0.05 and 0.30 eV in PBEsol. Its other charges were started only there, and on another site its levels may differ.", "VASP then ran DD-RSH-CAM on three of the defect's structures and on the perfect cell, with the atoms held. Those are the states that were stable in r²SCAN or might become so, and the hybrid hasn't tested any other charge. The valence-band top is the perfect cell's highest level, moved by r²SCAN's step from its k-point to the true top, and the gap of 2.7 eV is DD-RSH-CAM's by our DFT code. DD-RSH-CAM's share of exact exchange falls from 100% at short range to 19% at long range, which is the inverse of the crystal's electronic permittivity, and is half way between at 0.3 Å.", "As the Fermi level rises through the gap, the defect's charge goes from +2 to +1, then 0. (+2/+1) lies 2.55 eV above the valence-band top and 0.14 eV below the conduction-band bottom. (+1/0) lies 2.57 eV above the valence-band top and 0.12 eV below the conduction-band bottom. No negative state was found to be stable in the gap.", "Counting from the valence-band top, the study from r²SCAN's energies, in HSE06's gap of 2.1 eV, has (+2/+1) at 2.07 eV; (+1/0) at 2.12 eV. That puts (+2/+1) 0.08 eV and (+1/0) 0.03 eV below HSE06's conduction-band bottom.", "At a charge of +2, its nearest B (at first 1.44 Å away) moves about 0.3 Å outwards. At a charge of +1, with one unpaired electron and 54% of the atoms' spin on two N and one B, its nearest B (at first 1.44 Å away) moves about 0.2 Å outwards. At a charge of 0, its nearest B (at first 1.44 Å away) moves by under 0.05 Å on average.", "Much of the conduction-band bottom lies on La, whose 4f levels r²SCAN misplaces, so the defect's levels are less sure than usual. No run was made at a negative charge, since the search stops where PBEsol shows no level of the defect's own for more electrons, so such a state isn't ruled out.", "The charge +1 is stable by only 0.01 eV, which is within this method's error, so it may not be stable at all. In our tests on nine oxides of Zn, Cd or main-group metals, DD-RSH-CAM's gap was always wider than the measured one, by 0.7 eV on average. So this gap may be too wide, and levels may lie nearer one edge or both than is given."]}, "run_times": {"this_property": ["Our DFT code, r²SCAN DFPT permittivity and Born charges with their ground state (36 atoms, 60 k-points, further k-points of its own for the field's response): 4.1 min on 16 vCPUs (AMD EPYC).", "Our DFT code, RPA@r²SCAN dielectric matrix at one q-point with its ground state (36 atoms, 3 k-points, 2,169 empty bands, 100 eV screening cutoff): 3.7 min on 16 vCPUs (Intel Xeon).", "Our DFT code, DD-RSH-CAM single point (36 atoms, 32 k-points): 3.7 min on 32 vCPUs (Intel Xeon).", "Our DFT code, r²SCAN single point (36 atoms, 20 k-points): 28 s on 4 vCPUs (AMD EPYC).", "Our DFT code, HSE06 single point (36 atoms, 32 k-points): 4.6 min on 32 vCPUs (AMD EPYC).", "Our DFT code, r²SCAN single point with band energies (36 atoms, 48 k-points, bands at 4 k-points): 15 s on 16 vCPUs (AMD EPYC).", "Our DFT code, r²SCAN DFPT Γ-point phonons, permittivity and Born charges with their ground state (36 atoms, 60 k-points, further k-points of its own for the field's response): 5.7 min on 16 vCPUs (AMD EPYC).", "pydefect, finite-size charge corrections, 10 runs: 2 to 4 s each on 4 vCPUs (AMD EPYC), summing to 29 s.", "Its runs, timed or not, include those on the perfect crystal, and the semilocal search for the defect's structures."]}}